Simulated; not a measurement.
{"formula": "Ti5MoBi2", "space_group": "I4/mmm", "property": "pair of antisites", "of": {"defect": "Mo and Ti on each other's sites", "charge": 0}, "method": {"name": "r²SCAN supercell, relaxed in a fixed cell", "program": "dft", "known_error": "It wasn't checked against measurement; in our tests larger cells changed it by up to 0.52 eV, and may change it by more where the two atoms aren't neighbours or leave their sites."}, "notes": ["Two nearby atoms of unlike elements, from among Bi, Mo and Ti, were exchanged in a supercell of 48 atoms that repeats every 9.9 Å, and all atoms were relaxed in the fixed cell.", "An element's sites are numbered in the order in which the structure lists them.", "The values leave out spin–orbit coupling."], "structure": {"cell": {"a": 4.946, "c": 12.002}, "sites": [["Ti", "2a", 0, 0, 0], ["Ti", "8g", 0, 0.5, 0.1158], ["Mo", "2b", 0, 0, 0.5], ["Bi", "4e", 0, 0, 0.2493]], "relaxed_in": "r²SCAN", "starting_structure": "a calculated one from the Alexandria database"}, "values": {"energy_to_exchange_two_nearby_atoms_eV": -0.14}, "ground_state": {"method": "r²SCAN", "program": "dft", "energy_above_hull_meV_per_atom": 88, "magnetic_order": "none"}, "notes_on_the_results": {"notes": ["The cheapest pair is Mo–Ti1 (3.50 Å), whose exchange takes −0.14 eV. Since that is below zero, the crystal is lower with some atoms exchanged than in this order.", "The mean distance to the atoms that were nearest to each site goes from 2.87 to 2.91 Å with Ti on Mo's site (8 Ti and 2 Bi) and from 2.87 to 2.84 Å with Mo on Ti1's site (8 Ti and 2 Bi, which end at 2.78 to 3.04 Å).", "The exchanged atoms' moments: Ti +0.4 μB, against +0.0 on its own site. Each is counted in a sphere whose size follows the atom's shortest bond, so part of a change can come from that. It has a net moment of 1.22 μB.", "A learned potential (PET-OMat) gave DFT its first guesses, and found no other low minimum by pushing the atoms around this pair, leaving aside any in which it goes back. Also relaxed: Mo–Ti2 (2.84 Å), 0.90 eV higher. That comparison is only on the relaxation's coarser k-points. Further pairs were relaxed only with that potential, which puts Bi–Ti1 (2.99 Å), Bi–Mo (3.01 Å) and Bi–Ti2 (2.95 Å) higher, though it can misrank them."]}, "run_times": {"this_property": ["The learned potential PET-OMat, relaxations of a supercell with an antisite pair (48 atoms, 5 defect positions): 32 s on 16 vCPUs (AMD EPYC).", "r²SCAN relaxation in a fixed cell, 5 runs (48 atoms, 3×3×3 k-mesh): from 43 s (4 steps) to 5.7 min (spin-polarised, 4 steps) on 16 vCPUs, summing to 13 min.", "r²SCAN single point, 4 runs (48 atoms, spin-polarised): from 2.9 min (3×3×3 k-mesh) to 13 min (180 k-points) on 16 vCPUs (AMD EPYC), summing to 23 min.", "r²SCAN single point, 2 runs (8 atoms): 18 s (162 k-points) and 82 s (1,080 k-points) on 4 vCPUs (Intel Xeon).", "Together these used 9.9 vCPU-hours.", "Its runs, timed or not, include those on the perfect crystal."]}}